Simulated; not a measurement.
{"formula": "MgRhAsO6", "space_group": "P-31c", "property": "refractive index and optical absorption", "method": {"name": "r²SCAN by independent particles, moved to HSE06's gap, without excitons, local fields, phonons or spin–orbit coupling", "program": "The DFT code for HSE06 without symmetry, with its own PAW data, and the DFT code for the rest", "known_error": "We have no test on magnets, and in our tests on 54 other crystals with direct gaps over 1.2 eV, it missed the refractive index measured below the gap by 3% on average."}, "notes": ["The onsets share the error of HSE06's gap. In our one test on a magnet of a 4d or 5d metal HSE06's gap was about 2 eV wider than the measured one, and in 44 magnetic insulators of 3d metals it missed by 0.7 eV on average.", "Coordinates of k are in the reciprocal axes of the conventional cell.", "The remaining notes are on the crystal's structure and ground state.", "r²SCAN can choose the wrong magnetic order, or give one to a crystal that really has none."], "caution": "Some of these results are doubtful; see the notes after them.", "values": {"refractive_index_at_long_wavelengths": 3.73, "electronic_permittivity": 14.5, "refractive_index_at_589_nm": 1.61, "refractive_index_at_589_nm_by_polarisation": {"across c": 1.16, "along c": 2.53}, "birefringence_at_long_wavelengths": 1.604, "birefringence_at_589_nm": 1.369, "abbe_number": null, "onset_of_direct_absorption_at_1_per_μm_eV": 1.07, "onset_above_band_gap_eV": 0.34, "onset_of_direct_absorption_at_10_per_μm_eV": 1.12, "direct_absorption_at_589_nm_per_μm": 22, "efficiency_of_an_ideal_solar_cell_0.5_μm_thick_by_direct_absorption_percent": 18.5}, "structure": {"cell": {"a": 4.935, "c": 8.867}, "sites": [["Mg", "2b", 0, 0, 0], ["Rh", "2c", "1/3", "2/3", 0.25], ["As", "2d", "2/3", "1/3", 0.25], ["O", "12i", 0.0179, 0.3622, 0.6362]], "relaxed_in": "r²SCAN", "starting_structure": "a calculated one from the Alexandria database"}, "ground_state": {"method": "r²SCAN", "program": "dft", "energy_above_hull_meV_per_atom": 101, "magnetic_order": "antiferromagnetic"}, "notes_on_the_results": {"notes": ["Every transition is moved up by 0.79 eV, which makes the least direct gap 1.07 eV, as in HSE06. The band gap in HSE06 is 0.73 eV, and without phonons nothing is absorbed between the two. The spectrum's run in the DFT code moved the transitions up by 0.44 eV, and our own script moved them from there to HSE06's direct gap, keeping their dipoles and finding the change in ε₁ by the Kramers–Kronig relation.", "Those HSE06 gaps are of the lowest state from five starts without symmetry, on the same structure, which wasn't relaxed in that state. The spectrum's shape is still that of r²SCAN's own state, whose orbitals may be filled another way, so it's less sure than usual, above all near the edge.", "The transition across r²SCAN's least direct gap, at a point near k = (0.33, 0.33, 0.17), is weak: its Kane energy 2|p|²/m is 0.16 eV, as a mean over polarisations (0.24 across c and 0.00 along c). No transition at that point up to 3.0 eV higher has a mean Kane energy of 1 eV. But absorption is strong just above that gap, so the transition across the least direct gap doesn't describe the edge.", "Some polarisation reaches 1 per μm at 1.07 eV, and at 1.27 eV all of them do, a spread of 0.20 eV. By axis, it is first reached at 1.07 eV across c and 1.27 eV along c.", "Up to 8 eV, the mean ε₂, smoothed by 0.1 eV, has 5 peaks, of which the lowest in energy and the most prominent are 42 at 1.3 eV, 4.8 at 2.3 eV, 1.8 at 4.6 eV and 8.4 at 6.8 eV.", "Light of 589 nm lies above the direct gap, so the index there is the real part of a complex one, which we haven't tested and which can change fast with the wavelength. The mean index rises by 0.7976 from 656 to 486 nm, for an Abbe number of 0.8, which doesn't count, since the crystal absorbs at or near those wavelengths.", "The mean indices, the absorption, its onsets and the efficiency are from n and k averaged over the three principal polarisations, whose permittivities are the eigenvalues of the complex tensor. The electronic permittivity is the mean of those eigenvalues in the static limit, and so needn't be the mean index squared. At 589 nm the three polarisations have indices of 1.16, 1.16 and 2.53, and coefficients 4πk/λ of 28, 28 and 9.5 per μm. Where the polarisations differ much, a real film or powder can be far from their mean, depending on its grains' size and orientation. Strong transitions at lower photon energies push at least one polarisation's ε₁ near or below zero there. Local fields and those transitions' lifetimes would move and weaken that resonance, so the values at this wavelength are only rough.", "Sunlight (AM1.5G) offers 58.7 mA/cm² above the band gap of 0.73 eV, of which a film 500 nm thick on a mirror, with no reflection at its front, absorbs 44.7 by direct transitions. With only the radiative loss of a perfect absorber with that gap, a film's efficiency would be 18.5%. That is as uncertain as the absorption near the edge.", "The shift exceeds the gap that it corrects, so the strength of the absorption near the edge is uncertain. Where that absorption is strong, the index is uncertain too, even at long wavelengths. In a magnet one shift for all transitions is crude, and those within an ion's own shell, which colour many such crystals, are missing.", "HSE06 can hold up moments and open a false gap in a compound of a 4d or 5d metal that is really a metal, as many ruthenates and molybdates are.", "The remaining notes are on the crystal's structure and ground state.", "Without a U, the gap in r²SCAN of a compound with moments on an open d shell can be several times too narrow.", "The ground state leaves out spin–orbit coupling, which is strong on Rh, and can change or remove the moments, and with them the order and any gap."]}, "run_times": {"this_property": ["HSE06 single point with band energies, 4 runs (18 atoms, 48 k-points, spin-polarised): from 77 s to 91 s (both of those: bands at 7 k-points) on 16 vCPUs (AMD EPYC), summing to 5.5 min.", "PBEsol+U single point, 4 runs (18 atoms, 18 k-points, spin-polarised): 6 to 9 s each on 4 vCPUs (AMD EPYC), summing to 32 s.", "PBEsol+U search for the lowest filling of the orbitals (18 atoms, 18 k-points, spin-polarised, light settings): 13 s on 4 vCPUs (AMD EPYC).", "HSE06 single point with band energies (18 atoms, 48 k-points, spin-polarised, from the usual start, bands at 18 k-points): 5.0 min on 16 vCPUs (Intel Xeon).", "HSE06 search for a lower state (18 atoms, 48 k-points, spin-polarised, without symmetry, with all 5 starts and their SCFs on moved atoms, bands at 50 k-points): 11 min on 16 vCPUs (Intel Xeon).", "r²SCAN single point with independent-particle optics (18 atoms, 320 k-points, 134 bands, k·p interpolation between the k-points, spin-polarised): 89 s on 16 vCPUs (AMD EPYC).", "r²SCAN single point with independent-particle optics (18 atoms, 320 k-points, 1 k-point for the optics, 31 empty bands, spin-polarised): 32 s on 16 vCPUs (AMD EPYC).", "Together these used 6.3 vCPU-hours.", "Of these, the runs added for a hybrid functional (methods run: HSE06, PBEsol+U) used 5.8 vCPU-hours.", "Of these, the runs added for an absorption spectrum (methods run: r²SCAN) used 32 vCPU-minutes.", "A calculation may also rest on runs that weren't added for it."]}}